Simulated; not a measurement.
{"formula": "K2NaAlAs2", "space_group": "Ibam", "property": "spin–orbit splittings at the band edges", "method": {"name": "r²SCAN with spin–orbit coupling", "program": "dft", "known_error": "In our tests on 11 semiconductors with no atom heavier than tellurium, r²SCAN's split-off energies were typically 5% under the measured ones (in Carrier and Wei, arXiv:cond-mat/0403409), while its gaps are usually too narrow, and its spin splittings have had only one test against measurement (Sakano et al., arXiv:1205.3005)."}, "notes": ["The bands, and so the gap, were made self-consistent with spin–orbit coupling, with no atom moved.", "The crystal has an inversion, which with time reversal keeps every level twofold, so no band's spins are split.", "Coordinates of k are in the reciprocal axes of the conventional cell.", "The remaining notes are on the crystal's structure and ground state.", "The gap in r²SCAN+rVV10 is typically 20 to 30% too narrow, by our tests."], "values": {"r²SCAN_gap_without_the_coupling_eV": 1.74, "r²SCAN_gap_with_the_coupling_eV": 1.74, "valence_top_at": "near k = (0.52, 0.02, 0)", "conduction_bottom_at": "Γ", "valence_spin_splitting_meV": 0, "valence_spin_splitting_coefficient_α_eV_Å": 0, "conduction_spin_splitting_meV": 0, "conduction_spin_splitting_coefficient_α_eV_Å": 0}, "structure": {"cell": {"a": 6.689, "b": 14.841, "c": 6.433}, "sites": [["K", "8j", 0.2356, 0.1752, 0], ["Na", "4a", 0, 0, 0.25], ["Al", "4b", 0.5, 0, 0.25], ["As", "8j", 0.2022, 0.4051, 0]], "relaxed_in": "r²SCAN+rVV10", "starting_structure": "a calculated one from the Materials Project"}, "ground_state": {"method": "r²SCAN+rVV10", "program": "dft", "energy_above_hull_meV_per_atom": 0, "magnetic_order": "none"}, "notes_on_the_results": {"notes": ["Without the coupling, neither edge is a threefold level that lies clear of the other bands, so no split-off energy is given."]}, "run_times": {"this_property": ["r²SCAN single point, 2 runs (12 atoms): 8 s (32 k-points) and 17 s (128 k-points) on 4 vCPUs (AMD EPYC).", "r²SCAN single point with band energies (12 atoms, 32 k-points, bands at 60 k-points): 6 s on 16 vCPUs (AMD EPYC).", "r²SCAN single point with band energies (12 atoms, 32 k-points, bands at 11 k-points): 11 s on 4 vCPUs (AMD EPYC).", "r²SCAN+SOC single point with band energies (12 atoms, 32 k-points, with a search for the band edges over many further k-points): 12 s on 16 vCPUs (AMD EPYC).", "Together these used 7.2 vCPU-minutes."]}}